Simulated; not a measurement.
{"formula": "Al2W3O12", "space_group": "Pbcn", "property": "relaxed structure and ground state", "method": {"name": "optB88-vdW", "program": "VASP 6.6.1", "in_general": "The crystal is relaxed with density functional theory in VASP, a plane-wave PAW code, using optB88-vdW, a nonlocal van der Waals functional, with spin. DFT starts from a learned potential's guess (PET-MAD or PET-OMat) where that lies near the starting structure, and from the starting structure too where the guess goes far. A few collinear magnetic orders are tried wherever a moment survives, and the relaxation keeps the starting symmetry unless such an order lowers it. All this is at 0 K, for perfectly ordered crystals, without zero-point energy, spin–orbit coupling or a Hubbard U. VASP gives the energies, forces and stresses, and our own optimiser moves the atoms and the cell, with the stress corrected for the finite cutoff."}, "values": {"volume_Å3_per_atom": 15.56, "density_g_per_cm3": 5.01, "formation_energy_eV_per_atom": -2.632, "band_gap_eV": 4.45, "least_direct_gap_eV": 4.51, "magnetic_order": "none"}, "structure": {"cell": {"a": 12.609, "b": 9.124, "c": 9.198}, "sites": [["Al", "8d", 0.1205, 0.2503, 0.0356], ["W", "4c", 0, 0.5234, 0.25], ["W", "8d", 0.1449, 0.1004, 0.3787], ["O", "8d", 0.0193, 0.1785, 0.4227], ["O", "8d", 0.0623, 0.3663, 0.8852], ["O", "8d", 0.0984, 0.4085, 0.1688], ["O", "8d", 0.1402, 0.0936, 0.9043], ["O", "8d", 0.1737, 0.1346, 0.1912], ["O", "8d", 0.2433, 0.1798, 0.4937]], "relaxed_in": "optB88-vdW", "starting_structure": "a calculated one from the Materials Project", "before_relaxation": {"space_group": "Pbcn", "cell": {"a": 12.608, "b": 9.087, "c": 9.165}, "sites": [["Al", "8d", 0.1197, 0.2502, 0.035], ["W", "4c", 0, 0.524, 0.25], ["W", "8d", 0.1449, 0.1025, 0.3806], ["O", "8d", 0.02, 0.1808, 0.4262], ["O", "8d", 0.0644, 0.365, 0.8827], ["O", "8d", 0.0966, 0.4091, 0.1653], ["O", "8d", 0.14, 0.0914, 0.9075], ["O", "8d", 0.1708, 0.1366, 0.1924], ["O", "8d", 0.2445, 0.1818, 0.4933]]}}, "notes_on_the_results": {"notes": ["Relaxed Al₂W₃O₁₂: space group Pbcn, 68 atoms in the primitive cell, 15.56 Å³ per atom, 5.01 g/cm³", "Neighbours: Al has 6 O at 1.87 to 1.92 Å [AlO₆ octahedron]. W1 and W2 have 4 O at 1.78 to 1.79 Å [WO₄ tetrahedron]. O1, O2, O3, O4, O5 and O6 have 1 W at 1.78 to 1.79 Å and 1 Al at 1.87 to 1.92 Å (W–O–Al 139 to 176°). The shortest Al–W distance is 3.45 Å.", "Formation energy: −2.632 eV per atom, from fcc Al (space group Fm-3m), bcc W (space group Im-3m) and O₂ molecules.", "Magnetism: no moments survive from a start with parallel spins.", "Band gap (optB88-vdW): 4.45 eV, indirect, from Γ to a point near k = (0, 0.42, 0). At their nearest, the two edges' k-points lie 0.29 Å⁻¹ apart. The least direct gap is 4.51 eV, at a point near k = (0, 0.17, 0). Here k is in the reciprocal axes of the conventional cell."]}, "run_times": {"this_calculation": ["The learned potential PET-MAD, first guess at the structure, which DFT may not use (68 atoms): 32 s on 4 vCPUs (AMD EPYC).", "VASP, optB88-vdW single point, 2 runs (68 atoms): 18 min (24 k-points) and 45 min (4 k-points, spin-polarised, light settings) on 32 vCPUs (AMD EPYC).", "The learned potential PET-OMat, finite-difference Hessian to precondition DFT's relaxation (68 atoms): 26 s on 4 vCPUs (AMD EPYC).", "VASP, optB88-vdW relaxation (68 atoms, 4 k-points, 6 steps): 56 min on 32 vCPUs (AMD EPYC).", "VASP, optB88-vdW single point with band energies (68 atoms, 8 k-points, bands at 70 k-points): 76 min on 32 vCPUs (AMD EPYC).", "Together these used 104 vCPU-hours."]}}